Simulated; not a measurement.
{"formula": "Ba3MgTa2O9", "space_group": "P-3m1", "property": "point defect", "of": {"defect": "Al on Mg's site"}, "method": {"name": "HSE06 supercell at one k-point, with the atoms held where r²SCAN left them after a search in PBEsol, and corrected for its size", "program": "VASP 6.6.1, with our DFT code for the band gap and the permittivities, and pydefect 0.10.1 for the correction"}, "notes": ["Charges from +1 to −1 were calculated, in a supercell of 90 atoms whose images lie 10.0 Å apart. There, at one mean-value k-point, away from Γ, VASP relaxed nine defect structures with PBEsol, and then, with r²SCAN, the best at each charge that the defect held. A relaxation stops, often at its first step in the second functional, once it is predicted to gain under 4 meV more in the first or 8 meV in the second, and that gain is counted. One that runs out of steps may have up to 50 meV left. The size correction (after Kumagai and Oba) uses a static permittivity of 23 to 30 by axis.", "Only the nearest neighbours are listed, so longer bonds may be left out.", "In such a compound of Ta, HSE06's gap may be too wide as well as too narrow, and the levels' depths err with it.", "The remaining notes are on the crystal's structure and ground state.", "In a wide-gap oxide of Ti, V, Nb, Ta, Mo or W, the gap in r²SCAN is typically 0 to 15% below the measured edge of absorption, by our tests."], "caution": "Some of these results are doubtful; see the notes after them.", "structure": {"cell": {"a": 5.781, "c": 7.103}, "sites": [["Ba", "1a", 0, 0, 0], ["Ba", "2d", "1/3", "2/3", 0.3363], ["Mg", "1b", 0, 0, 0.5], ["Ta", "2d", "1/3", "2/3", 0.823], ["O", "3e", 0.5, 0, 0], ["O", "6i", 0.1719, 0.8281, 0.6752]], "relaxed_in": "r²SCAN", "starting_structure": "a measured one from the Crystallography Open Database"}, "values": {"host_band_gap_eV": 4.86, "stable_charges": [1, 0], "further_charges_may_be_stable": true, "transition_levels": [{"charges": "+1/0", "above_valence_band_eV": null, "below_conduction_band_eV": null}]}, "ground_state": {"method": "r²SCAN", "program": "our DFT code", "energy_above_hull_meV_per_atom": 0, "magnetic_order": "none"}, "notes_on_the_results": {"notes": ["VASP then ran HSE06 on two of the defect's structures and on the perfect cell, with the atoms held. Those are the states that were stable in r²SCAN or might become so, and the hybrid hasn't tested any other charge. The valence-band top is the perfect cell's highest level, moved by r²SCAN's step from its k-point to the true top, and the gap of 4.9 eV is HSE06's by our DFT code. These values leave out spin–orbit coupling, which narrows the ground state's gap by 0.09 eV.", "A carrier is widely spread in the hybrid. In so small a cell its exchange with itself and the size correction then make its level too deep, so that isn't settled.", "As the Fermi level rises through the gap, the defect's charge goes from +1 to 0. (+1/0) isn't settled, and came out 4.83 eV above the valence-band top and 0.03 eV below the conduction-band bottom. No negative state was found to be stable in the gap (but no starting structure put a second electron into the first one's distortion).", "Counting from the valence-band top, the study from r²SCAN's energies, in the same gap, has (+1/0) at 4.63 eV. That study's energy at a charge of 0 isn't plain r²SCAN's, whose self-interaction tends to spread a carrier. The trapped electron's energy is taken from its orbital, as calculated in the same structure without that carrier. Not all of that study's levels are settled.", "At a charge of +1, it has 6 O at 2.00 to 2.03 Å, where Mg had 6 O at 2.12 Å. At a charge of 0, with one unpaired electron and 43% of the atoms' spin on one Ta, it has 6 O at 1.93 to 2.04 Å, where Mg had 6 O at 2.12 Å.", "At a charge of 0 a carrier has a wide orbital, which in so small a cell gains up to 0.11 eV too much by exchange with itself, so it may be bound that much less.", "At a charge of −1 the extra electrons spread widely from each of the search's usual starting structures that settled in PBEsol, whose conduction band lies too low. So three distorted starting structures were relaxed again at a k-point where that band lies 0.14 eV higher. None gave a settled structure with those electrons localised in the gap. A DX centre isn't ruled out."], "on_the_method": {"known_error": "Twenty donors' levels were 0.13 eV from measured ones on average, but the eight deeper than 0.1 eV were 0.3 off and the worst 1.2."}}, "run_times": {"this_property": ["Our DFT code, r²SCAN single point (15 atoms, 4×4×4 k-mesh): 9 s on 4 vCPUs (AMD EPYC).", "Our DFT code, HSE06 single point with band energies (15 atoms, 36 k-points, bands at 1 k-point): 26 s on 16 vCPUs (AMD EPYC).", "Our DFT code, r²SCAN single point with band energies (15 atoms, 100 k-points, bands at 4 k-points): 12 s on 4 vCPUs (AMD EPYC).", "Our DFT code, r²SCAN DFPT Γ-point phonons, permittivity and Born charges with their ground state (15 atoms, 4×4×4 k-mesh, further k-points of its own for the field's response): 30 s on 16 vCPUs (AMD EPYC).", "pydefect, finite-size charge corrections, 12 runs: 2 to 3 s each on 4 vCPUs, summing to 30 s.", "Its runs, timed or not, include those on the perfect crystal, and the semilocal search for the defect's structures."]}}